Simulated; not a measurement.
{"formula": "CaPd", "space_group": "Pnma", "property": "relaxed structure and formation energy", "method": {"name": "r²SCAN", "program": "dft", "known_error": "On alloys and other crystals with few anions or none in our tests, it missed measured formation enthalpies by 0.05 eV per atom and volumes by 1.5% on average. Its competing phases and elements may have used any of our builds. Put on one zero, their energies agreed within 0.13 meV per atom in nine of ten, but about one magnetic run in fifty ended in another state."}, "notes": ["A learned potential took the relaxation's first steps, and DFT finished it. No distortion of lower symmetry was looked for, except any that an order of spins or orbitals brings, so the crystal may be unstable against one.", "The hull is built from a list of measured and predicted phases of these elements, in the same method. Most of those were relaxed by a learned potential and then loosely by DFT, which in a few left the potential's cell as it was.", "In our tests the cohesive energies of 22 transition metals missed by 0.4 eV per atom on average, and a compound carries its elements' errors in proportion.", "The states at the Fermi level are averaged over about 0.1 eV.", "The formation energy is relative to fcc Ca and fcc Pd (ferromagnetic in r²SCAN, unlike the real metal; the moments lower that metal by about 10 meV per Pd atom)."], "values": {"formation_energy_eV_per_atom": -0.668, "energy_above_hull_meV_per_atom": 0, "cohesive_energy_eV_per_atom": 3.76, "band_gap_eV": 0.0, "states_at_fermi_level_per_eV_per_atom": 0.32, "unenhanced_sommerfeld_coefficient_mJ_per_K2_per_mol_of_atoms": 0.75, "density_g_per_cm3": 5.25, "volume_Å3_per_atom": 23.18, "magnetic_order": "none", "dimensions_of_bonding": 3, "is_polar": false, "nearest_neighbours_Å": {"Pd–Pd": 2.75, "Ca–Pd": 3.02}, "neighbours": {"Ca": "7 Pd at 3.02 to 3.07 Å and 6 Ca (4 at 3.74 and 2 at 3.80 Å)", "Pd": "2 Pd at 2.75 Å and 7 Ca at 3.02 to 3.07 Å"}, "lowest_mixture_of_other_formulas": [{"formula": "Ca5Pd4", "space_group": "Pnma", "share_of_atoms": 0.75, "formation_energy_eV_per_atom": -0.642, "structure_is_by_analogy": true}, {"formula": "CaPd2", "space_group": "Fd-3m", "share_of_atoms": 0.25, "formation_energy_eV_per_atom": -0.716, "structure_is_from": "the Materials Project"}], "energy_above_that_mixture_meV_per_atom": -8}, "structure": {"cell": {"a": 7.378, "b": 4.395, "c": 5.719}, "sites": [["Ca", "4c", 0.1821, 0.25, 0.1346], ["Pd", "4c", 0.0352, 0.25, 0.6378]], "relaxed_in": "r²SCAN", "before_relaxation": {"source": "a calculated one from the Alexandria database", "space_group": "Pnma", "cell": {"a": 7.356, "b": 4.476, "c": 5.729}, "sites": [["Ca", "4c", 0.1824, 0.25, 0.1364], ["Pd", "4c", 0.0355, 0.25, 0.6404]]}}, "notes_on_the_results": {"notes": ["Another structure of this formula, one built by analogy with a form of EuPd, in space group Cmcm, lies 2 meV per atom below the crystal, which counts as a tie, and has nearly the same volume.", "Another structure of this formula, one from the Materials Project in space group Pm-3m, lies 9 meV per atom above the crystal.", "The relaxed crystal is itself among the listed phases, one built by analogy with a form of YbPd.", "No lower state came from starting with parallel spins."]}, "run_times": {"relaxation_and_ground_state": ["The learned potential PET-MAD, first guess at the structure, which DFT may not use (8 atoms): 11 s on 4 vCPUs (AMD EPYC).", "r²SCAN single point, 5 runs (8 atoms): from 8 s (168 k-points, light settings) to 27 s (168 k-points, spin-polarised, light settings) on 4 vCPUs, summing to 81 s.", "r²SCAN relaxation (8 atoms, 200 k-points, 6 steps): 10 s on 16 vCPUs (AMD EPYC).", "r²SCAN single point with band energies (8 atoms, 240 k-points, bands at 230 k-points): 10 s on 16 vCPUs (Intel Xeon).", "Together these used 11 vCPU-minutes."]}}